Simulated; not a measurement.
{"formula": "V3Rh4Ga", "space_group": "P2_1", "property": "Bader charges", "method": {"name": "r²SCAN, with Bader's analysis of the density", "program": "our DFT code", "known_error": "In our tests on over 100 crystals, our DFT code's and VASP's mean charges of an element differed by 0.01 e in the median, and by about 0.3 e at most, in perchlorates, where our DFT code's match a calculation with all the electrons."}, "notes": ["Sites are numbered by element in the order of the structure's list, and are given only where an element's atoms differ by 0.05 e or more.", "A Bader charge is not an oxidation state: in a salt it's usually smaller, and in an alloy it also counts how the atoms share the space.", "Our own script averages the atoms' charges, and gives any maximum of the density on a bond between two like atoms of a non-metal or metalloid to those atoms.", "Electrons between the atoms, as in an electride, count as an atom's unless the density has a maximum there.", "The remaining notes are on the crystal's structure and ground state.", "r²SCAN can give a metal moments that are too large, or that the real one lacks, and can choose the wrong order."], "structure": {"cell": {"a": 4.457, "b": 8.758, "c": 5.576, "beta": 90.13}, "sites": [["V", "2a", 0.0576, 0, 0.0045], ["V", "2a", 0.0619, 0.9982, 0.497], ["V", "2a", 0.4296, 0.7754, 0.4998], ["Rh", "2a", 0.0792, 0.2512, 0.7467], ["Rh", "2a", 0.0785, 0.253, 0.2523], ["Rh", "2a", 0.4343, 0.5272, 0.2528], ["Rh", "2a", 0.4342, 0.5279, 0.7462], ["Ga", "2a", 0.4352, 0.7735, 0.0003]], "relaxed_in": "r²SCAN", "starting_structure": "a calculated one from the Alexandria database"}, "values": {"mean_charges_e": {"V": 1.14, "Rh": -0.95, "Ga": 0.37}, "charges_of_unlike_sites_e": {"V1": 1.14, "V2": 1.1, "V3": 1.19}, "mean_basin_volumes_Å3": {"V": 9.6, "Rh": 17.1, "Ga": 11.7}}, "ground_state": {"method": "r²SCAN", "program": "our DFT code", "energy_above_hull_meV_per_atom": 31, "magnetic_order": "antiferromagnetic"}, "notes_on_the_results": {"notes": ["The remaining notes are on the crystal's structure and ground state.", "The crystal's structure is within 0.1 Å of space group Pmc2_1.", "The crystal's relaxation began in space group Pmma with 16 atoms in the primitive cell, and didn't keep that symmetry.", "Against the structure on which the magnetic orders were first compared, the lowest one's relaxation shifts atoms by up to 0.37 Å."]}, "run_times": {"this_property": ["Our DFT code, r²SCAN single point with Bader charges (32 atoms, 192 k-points, spin-polarised): 3.9 min on 16 vCPUs (AMD EPYC)."]}}